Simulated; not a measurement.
{"formula": "Pb4MgTiNb2O12", "space_group": "Pmm2", "property": "refractive index and optical absorption", "method": {"name": "r²SCAN by independent particles, moved to HSE06's gap, without excitons, local fields, phonons or spin–orbit coupling", "program": "dft", "known_error": "In our tests on 54 crystals with direct gaps over 1.2 eV, it missed the refractive index measured below the gap by 3% on average, while Abbe numbers were about a quarter too high, and absorption near the edge was often only half the measured."}, "notes": ["If p, d or f levels of Pb form a band edge, spin–orbit coupling mixes them, which can brighten a weak or forbidden transition, though not one that parity forbids, and can shrink the spread between polarisations.", "The onsets share the error of HSE06's gap. In our tests on 25 oxides of early transition metals to which it gave 2 to 4 eV, HSE06 missed the measured gap, mostly an edge of absorption, by 0.4 eV on average, and was usually too wide.", "The remaining notes are on the crystal's structure and ground state.", "The gap in r²SCAN is typically 20 to 30% too narrow, by our tests."], "caution": "Some of these results are doubtful; see the notes after them.", "structure": {"cell": {"a": 5.718, "b": 7.947, "c": 5.818}, "sites": [["Pb", "2g", 0, 0.2451, 0], ["Pb", "2h", 0.5, 0.2304, 0.4947], ["Mg", "1a", 0, 0, 0.4502], ["Ti", "1d", 0.5, 0.5, 0.9716], ["Nb", "1b", 0, 0.5, 0.4716], ["Nb", "1c", 0.5, 0, 0.947], ["O", "2e", 0.248, 0, 0.1648], ["O", "2e", 0.2705, 0, 0.6753], ["O", "2f", 0.2497, 0.5, 0.165], ["O", "2f", 0.2534, 0.5, 0.675], ["O", "2g", 0, 0.26, 0.4023], ["O", "2h", 0.5, 0.2539, 0.9184]], "relaxed_in": "r²SCAN", "starting_structure": "a calculated one from the Materials Project"}, "values": {"refractive_index_at_long_wavelengths": 2.38, "electronic_permittivity": 5.66, "refractive_index_at_589_nm": 2.47, "refractive_index_at_589_nm_by_polarisation": {"along a": 2.5, "along b": 2.48, "along c": 2.43}, "birefringence_at_long_wavelengths": 0.054, "birefringence_at_589_nm": 0.065, "abbe_number": 21, "onset_of_direct_absorption_at_1_per_μm_eV": 4.08, "onset_above_band_gap_eV": 0.42, "onset_of_direct_absorption_at_10_per_μm_eV": 4.51, "direct_absorption_at_589_nm_per_μm": 0, "efficiency_of_an_ideal_solar_cell_0.5_μm_thick_by_direct_absorption_percent": 0.1}, "ground_state": {"method": "r²SCAN", "program": "dft", "energy_above_hull_meV_per_atom": 19, "magnetic_order": "none"}, "notes_on_the_results": {"notes": ["Every transition is moved up by 0.78 eV, which makes the least direct gap 3.65 eV, as in HSE06. That is also its band gap. The calculated cell is nearly 2 copies of a smaller one, whose bands it folds together, so the least direct gap here may be an indirect gap of that smaller cell.", "The transition across r²SCAN's least direct gap, at Γ in this cell's folded zone, is weak: its Kane energy 2|p|²/m is 0.02 eV, as a mean over polarisations (0.05 along a, 0.00 along b and 0.00 along c). The first transition at that point whose mean Kane energy is 1 eV or more lies 0.75 eV higher.", "Direct absorption that is under 1 per μm, but can still matter in a thick piece, begins at the least direct gap of 3.65 eV.", "Some polarisation reaches 1 per μm at 3.91 eV, and at 4.26 eV all of them do, a spread of 0.35 eV. By axis, it is first reached at 4.12 eV along a, 3.91 eV along b and 4.26 eV along c.", "Up to 11 eV, the mean ε₂, smoothed by 0.1 eV, has peaks of 11 at 5.8 eV and 8.0 at 7.9 eV.", "Spin–orbit coupling, which is left out, narrows the band gap by 0.07 eV, and may move the onsets by as much.", "The remaining notes are on the crystal's structure and ground state.", "Another structure of this formula, one from the Materials Project in space group Cc, lies 6 meV per atom below the crystal."]}, "run_times": {"this_property": ["HSE06 single point with band energies (20 atoms, 32 k-points, bands at 2 k-points): 40 s on 16 vCPUs (AMD EPYC).", "r²SCAN single point with independent-particle optics (20 atoms, 72 k-points, 36-point k-mesh for the optics, 161 bands, k·p interpolation between the k-points): 1.9 min on 4 vCPUs (Intel Xeon).", "r²SCAN single point with independent-particle optics (20 atoms, 72 k-points, 1 k-point for the optics, 47 empty bands): 57 s on 4 vCPUs (Intel Xeon).", "Together these used 22 vCPU-minutes."]}}